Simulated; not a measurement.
{"formula": "SrPd11Si", "space_group": "C2/m", "property": "plasma frequency and Fermi velocity", "method": {"name": "r²SCAN", "program": "The DFT code and BoltzTraP2 26.3.1", "known_error": "In our tests on 28 metals, its plasma frequencies missed the measured ones by 13% in the median and were mostly too high, most of all in the magnets Fe and FeSn, at 1.7 and 2.6 times the measured."}, "notes": ["BoltzTraP2 interpolated the bands from 6280 irreducible k-points. The sums over the Fermi surface are at 300 K, without spin–orbit coupling. The plasma frequency is Drude's, unscreened. All electrons are taken to have one mean free path λ, which isn't calculated. Correlations that make electrons heavier are left out."], "structure": {"cell": {"a": 5.184, "b": 12.909, "c": 6.698, "beta": 107.45}, "sites": [["Sr", "2a", 0, 0, 0], ["Pd", "2c", 0, 0, 0.5], ["Pd", "4e", 0.25, 0.25, 0], ["Pd", "8j", 0.0844, 0.3913, 0.2448], ["Pd", "8j", 0.1356, 0.1802, 0.3486], ["Si", "2d", 0, 0.5, 0.5]], "relaxed_in": "r²SCAN", "starting_structure": "a calculated one from the Alexandria database"}, "values": {"plasma_frequency_eV": 3.11, "rms_fermi_velocity_1e5_m_per_s": 2.6, "resistivity_times_mean_free_path_1e-16_ohm_m2": 15.4, "lowest_plasma_frequency_eV": 2.59, "highest_plasma_frequency_eV": 3.41, "resistivity_times_mean_free_path_along_best_axis_1e-16_ohm_m2": 13.5, "resistivity_times_mean_free_path_along_worst_axis_1e-16_ohm_m2": 18.8}, "ground_state": {"method": "r²SCAN", "program": "dft", "energy_above_hull_meV_per_atom": 32, "magnetic_order": "none"}, "notes_on_the_results": {"notes": ["The plasma frequency is 3.41 eV at 3° from [10−1], 3.27 at 13° from [101] and 2.59 along b, with a root mean square of 3.11. On their own k-mesh, these sums have 0.90 states per eV and atom at the Fermi level.", "The resistivity times λ is 13.5 × 10⁻¹⁶ Ω m² at 9° from c, 14.9 at 9° from the normal to the bc plane and 18.8 along b, with a harmonic mean of 15.4."]}, "run_times": {"this_property": ["r²SCAN single point with band energies, 19 runs (13 atoms, 240 k-points): from 20 s (bands at 698 k-points) to 78 s (bands at 320 k-points) on 16 vCPUs, summing to 14 min.", "BoltzTraP2, band interpolation and Boltzmann transport, 4 runs (13 atoms, 9 bands): from 4 s (114 irreducible k-points) to 23 s (2,191 irreducible k-points) on 4 vCPUs (Intel Xeon), summing to 37 s.", "BoltzTraP2, band interpolation and Boltzmann transport (13 atoms, 9 bands, 6,280 irreducible k-points): 2.5 min on 32 vCPUs (AMD EPYC).", "Together these used 5.2 vCPU-hours."]}}